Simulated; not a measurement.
{"formula": "Y2Pd2Pt4Si", "space_group": "I4/mmm", "property": "electric field gradients and quadrupole couplings", "method": {"name": "r²SCAN", "program": "our DFT code", "known_error": "These runs use's own PAW data, which differ from the ground state's."}, "notes": ["The gradients are for atoms at rest. Vzz is the tensor's principal value of largest size. A coupling is the size of eQVzz/h, for the isotope's tabulated quadrupole moment Q (Stone, IAEA, INDC(NDS)-0833, 2021).", "Spin–orbit coupling is left out, which can move the gradients at and beside Pt. In our tests it moved some heavy elements' by next to nothing, and Bi's in Bi₂Se₃ by over half.", "We haven't compared a gradient at Pt with measurement, so the known error doesn't cover it."], "caution": "Some of these results are doubtful; see the notes after them.", "structure": {"cell": {"a": 6.102, "c": 8.559}, "sites": [["Y", "4d", 0, 0.5, 0.25], ["Pd", "4e", 0, 0, 0.272], ["Pt", "8h", 0.2682, 0.2682, 0], ["Si", "2a", 0, 0, 0]], "relaxed_in": "r²SCAN", "starting_structure": "a calculated one from the Alexandria database"}, "values": {"sites": {"Y": {"Vzz_1e21_V_per_m2": -2.55, "asymmetry": 0.0}, "Pd": {"Vzz_1e21_V_per_m2": -2.8, "asymmetry": 0.0, "isotope": "105Pd", "quadrupole_coupling_size_MHz": 44.6, "highest_NQR_line_MHz": 13.4}, "Pt": {"Vzz_1e21_V_per_m2": -8.52, "asymmetry": 0.93, "Vzz_axis": "at right angles to c (towards a neighbouring Si)"}, "Si": {"Vzz_1e21_V_per_m2": 1.95, "asymmetry": 0.0}}}, "ground_state": {"method": "r²SCAN", "program": "our DFT code", "energy_above_hull_meV_per_atom": 72, "magnetic_order": "none"}, "notes_on_the_results": {"notes": ["By Löwdin's projections in our DFT code, Pt's d orbitals hold 9.08 electrons, and dxy + dx²−y² − (dxz + dyz)/2 − dz² is +0.14, with z along the axis of Vzz. These counts move charge from anions to cations, so they compare only between sites with like neighbours, and to about 0.03 electron. A positive imbalance makes Vzz more positive, but uneven p orbitals, which aren't counted, often outweigh it.", "The gradient at Pd and Pt is what is left of large parts that cancel. In our repeats of gradients over 0.3 × 10²¹ V/m² that passed our other checks, our DFT code's and VASP's sizes differed by over a quarter at 3 of 36 sites of Pd.", "At Y, Pd and Si, a coarser mesh of k-points may change the gradient by up to a quarter, or by 0.04 × 10²¹ V/m² where it is small.", "Where the asymmetry is near 1, Vzz's sign and axis say little."]}, "run_times": {"this_property": ["Our DFT code, r²SCAN single point with electric field gradients (9 atoms, 14×14×14 k-mesh): 1.9 min on 4 vCPUs (Intel Xeon).", "Our DFT code, r²SCAN single point with electric field gradients on a coarser k-mesh as a check (9 atoms, 1,152 k-points): 16 s on 4 vCPUs (AMD EPYC).", "Our DFT code, r²SCAN single point (9 atoms, 8×8×8 k-mesh): 33 s on 4 vCPUs (Intel Xeon).", "Together these used 11 vCPU-minutes."]}}